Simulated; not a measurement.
{"formula": "TiS2", "space_group": "P-3m1", "property": "electronic permittivity and Born charges", "method": {"name": "HSE06 perturbation theory, with the ions held, on the structure from r²SCAN+rVV10", "program": "dft", "known_error": "In our tests of HSE06 on 19 crystals without moments, the electronic permittivity was typically 2% from the measured one, and at worst 35% too low."}, "notes": ["The indices and the reflectance, at normal incidence, hold well below the gap and above the vibrations, and the polarisability is by Clausius and Mossotti's relation. A single permittivity is a mean over directions, and the single index and the reflectance follow from the mean electronic permittivity. The principal indices are listed lowest first, and the birefringence is their spread.", "Tensors have x along a and y in the plane of a and b, and a Born tensor is that of the atom at its site's listed position, with a row for each direction of the field.", "The structure's stability wasn't tested in HSE06."], "caution": "Some of these results are doubtful; see the notes after them.", "values": {"electronic_permittivity": 11.9, "refractive_index": 3.45, "principal_refractive_indices": [2.515, 3.836, 3.836], "birefringence": 1.32, "reflectance_below_the_gap": 0.303, "electronic_polarisability_Å3_per_formula_unit": 10.8, "electronic_permittivity_tensor": [[14.7, 0, 0], [0, 14.7, 0], [0, 0, 6.33]], "born_charges_e": [{"site": "Ti", "mean": 5.64, "tensor": [[7.56, 0, 0], [0, 7.56, 0], [0, 0, 1.81]]}, {"site": "S", "mean": -2.82, "tensor": [[-3.78, 0, 0], [0, -3.78, 0], [0, 0, -0.9]]}]}, "measured": ["Measured: electronic permittivity 13.7 (in the basal plane, infrared reflectivity).", "Measured: refractive index 3.7.", "Measured: refractive index 3.79 (at 589 nm, only one index listed)."], "structure": {"cell": {"a": 3.411, "c": 5.74}, "sites": [["Ti", "1a", 0, 0, 0], ["S", "2d", "1/3", "2/3", 0.2448]], "relaxed_in": "r²SCAN+rVV10", "starting_structure": "a calculated one from the Alexandria database"}, "ground_state": {"method": "r²SCAN+rVV10", "program": "dft", "energy_above_hull_meV_per_atom": 0, "magnetic_order": "none"}, "notes_on_the_results": {"notes": ["Where the gap without exact exchange is narrow or closed, as it is here, HSE06's electronic permittivity can be far off.", "The remaining notes are on the crystal's structure and ground state.", "The crystal's relaxation began in space group C2/m with 6 atoms in the primitive cell, and ended within 0.03 Å of the higher symmetry of space group P-3m1.", "In r²SCAN+rVV10, a gap as narrow as this crystal's is often half the real one, or less."]}, "run_times": {"this_property": ["HSE06 single point (3 atoms, 196 k-points): 7 s on 16 vCPUs (AMD EPYC).", "HSE06 DFPT permittivity and Born charges with their ground state (3 atoms, 196 k-points, 1,568-point non-uniform k-mesh for the field's response in a reduced basis, 48-point k-mesh for the exact exchange in that response): 4.8 min on 16 vCPUs (AMD EPYC).", "Together these used 79 vCPU-minutes."]}}